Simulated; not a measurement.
{"formula": "CsPrTiS4", "space_group": "P2_1/m", "property": "refractive index and optical absorption", "method": {"name": "r²SCAN+rVV10 by independent particles, moved to HSE06's gap, without excitons, local fields, phonons or spin–orbit coupling", "program": "our DFT code", "known_error": "We have no test with 4f electrons held in the core, and in our tests on 54 other crystals with direct gaps over 1.2 eV, it missed the refractive index measured below the gap by 3% on average."}, "notes": ["The 4f electrons of Pr are held in the core, so every transition from or to them is missing, and the real crystal can absorb light below these onsets.", "The onsets share the error of HSE06's gap. In our tests on six semiconductors with 4f electrons in the core, HSE06's gap was narrower than the measured one, mostly an edge of absorption, by 0.35 eV on average and by up to 0.6.", "Coordinates of k are in the reciprocal axes of the conventional cell.", "The remaining notes are on the crystal's structure and ground state.", "Pr is calculated as trivalent, with its 4f electrons held in the core, so their moment and levels are left out. Its PAW file is pslibrary's, regenerated with an added f projector that was set by agreement with VASP.", "The gap in r²SCAN+rVV10 is usually too narrow, but the 4f levels that are left out, above all Pr's and Tb's, can really lie inside a wide gap, and make the real one narrower still."], "structure": {"cell": {"a": 6.729, "b": 6.755, "c": 9.463, "beta": 109.08}, "sites": [["Cs", "2e", 0.2256, 0.25, 0.438], ["Pr", "2e", 0.2752, 0.25, 0.9536], ["Ti", "2e", 0.715, 0.25, 0.8283], ["S", "2e", 0.9209, 0.25, 0.0662], ["S", "2e", 0.9167, 0.25, 0.6815], ["S", "4f", 0.5125, 0.0057, 0.2048]], "relaxed_in": "r²SCAN+rVV10", "starting_structure": "a calculated one from the Alexandria database"}, "values": {"refractive_index_at_long_wavelengths": 2.26, "electronic_permittivity": 5.13, "refractive_index_at_589_nm": 2.41, "refractive_index_at_589_nm_by_polarisation": {"perpendicular to the ab plane": 2.34, "along b": 2.39, "along a": 2.48}, "birefringence_at_long_wavelengths": 0.104, "birefringence_at_589_nm": 0.139, "abbe_number": 11, "onset_of_direct_absorption_at_1_per_μm_eV": 3.24, "onset_above_band_gap_eV": 0.14, "onset_of_direct_absorption_at_10_per_μm_eV": 3.48, "direct_absorption_at_589_nm_per_μm": 0, "efficiency_of_an_ideal_solar_cell_0.5_μm_thick_by_direct_absorption_percent": 2.6}, "ground_state": {"method": "r²SCAN+rVV10", "program": "our DFT code", "energy_above_hull_meV_per_atom": 11, "magnetic_order_without_4f_moments": "none"}, "notes_on_the_results": {"notes": ["Every transition is moved up by 0.64 eV, which makes the least direct gap 3.14 eV, as in HSE06. The band gap in HSE06 is 3.10 eV, and without phonons nothing is absorbed between the two.", "The transition across r²SCAN+rVV10's least direct gap, at a point near k = (0.33, 0, 0), is weak: its Kane energy 2|p|²/m is 0.02 eV, as a mean over polarisations. The first transition at that point whose mean Kane energy is 1 eV or more lies 0.22 eV higher.", "Some polarisation reaches 1 per μm at 3.20 eV, and at 3.62 eV all of them do, a spread of 0.43 eV. The first polarisation lies along b and the last at 44° from c, 90° apart.", "Up to 10 eV, the mean ε₂, smoothed by 0.1 eV, has peaks of 6.5 at 4.2 eV, 6.9 at 4.8 eV, 5.8 at 5.8 eV and 5.2 at 7.7 eV.", "Sunlight (AM1.5G) offers 1.4 mA/cm² above the band gap of 3.10 eV, of which a film 500 nm thick on a mirror, with no reflection at its front, absorbs 1.0. With only the radiative loss of a perfect absorber with that gap, a film's efficiency would be 2.6%."]}, "run_times": {"this_property": ["Our DFT code, HSE06 single point with band energies (14 atoms, 24 k-points, bands at 9 k-points): 3.9 min on 16 vCPUs (Intel Xeon).", "Our DFT code, r²SCAN+rVV10 single point with independent-particle optics (14 atoms, 48 k-points, 24-point k-mesh for the optics, 148 bands, k·p interpolation between the k-points): 1.9 min on 4 vCPUs (Intel Xeon).", "Our DFT code, r²SCAN+rVV10 single point with independent-particle optics (14 atoms, 48 k-points, 1 k-point for the optics, 51 empty bands): 62 s on 4 vCPUs (Intel Xeon).", "Together these used 74 vCPU-minutes."]}}